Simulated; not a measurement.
{"formula": "Ba2HgZnO2Se2", "space_group": "P3m1", "property": "relaxed structure and formation energy", "method": {"name": "r²SCAN", "program": "dft", "known_error": "On compounds other than oxides and halides in our tests, it missed measured formation enthalpies by 0.06 eV per atom and volumes by 1.6% on average. Its competing phases and elements may have used any of our builds. Put on one zero, their energies agreed within 0.13 meV per atom in nine of ten, but about one magnetic run in fifty ended in another state."}, "notes": ["A learned potential took the relaxation's first steps, and DFT finished it. No distortion of lower symmetry was looked for, except any that an order of spins or orbitals brings, so the crystal may be unstable against one.", "The values with spin–orbit coupling rest on a further run, with no atom moved. All the others leave it out.", "The hull is built from a list of measured and predicted phases of these elements, in the same method. Most of those were relaxed by a learned potential and then loosely by DFT, which in a few left the potential's cell as it was.", "A label such as Ba1 counts that element's sites, in the structure's order.", "Our list of phases has no other structure of this formula, so none was compared.", "The gap of an oxide of Zn, Cd, In or tetravalent Sn in r²SCAN is often half the real one."], "structure": {"cell": {"a": 4.253, "c": 12.48}, "sites": [["Ba", "1a", 0, 0, 0], ["Ba", "1b", "1/3", "2/3", 0.4824], ["Hg", "1c", "2/3", "1/3", 0.7122], ["Zn", "1c", "2/3", "1/3", 0.2116], ["O", "1c", "2/3", "1/3", 0.0608], ["O", "1c", "2/3", "1/3", 0.5376], ["Se", "1a", 0, 0, 0.2792], ["Se", "1b", "1/3", "2/3", 0.7998]], "relaxed_in": "r²SCAN", "before_relaxation": {"source": "a calculated one from the Open Quantum Materials Database", "space_group": "P3m1", "cell": {"a": 4.27, "c": 12.614}, "sites": [["Ba", "1a", 0, 0, 0], ["Ba", "1b", "1/3", "2/3", 0.4827], ["Hg", "1c", "2/3", "1/3", 0.7153], ["Zn", "1c", "2/3", "1/3", 0.2125], ["O", "1c", "2/3", "1/3", 0.0611], ["O", "1c", "2/3", "1/3", 0.5398], ["Se", "1a", 0, 0, 0.2802], ["Se", "1b", "1/3", "2/3", 0.8034]]}}, "values": {"formation_energy_eV_per_atom": -1.771, "energy_above_hull_meV_per_atom": 64, "cohesive_energy_eV_per_atom": 3.86, "band_gap_eV": 1.37, "gap_is_direct": true, "least_direct_gap_eV": 1.37, "density_g_per_cm3": 6.21, "volume_Å3_per_atom": 24.43, "magnetic_order": "none", "formation_energy_with_spin_orbit_eV_per_atom": -1.775, "band_gap_with_spin_orbit_eV": 1.27, "least_direct_gap_with_spin_orbit_eV": 1.27, "dimensions_of_bonding": 3, "is_polar": true, "nearest_neighbours_Å": {"Zn–O": 1.88, "Hg–O": 2.18, "Ba–O": 2.55, "Zn–Se": 2.6, "Hg–Se": 2.69}, "neighbours": {"Ba1": "3 O at 2.57 Å and 4 Se (1 at 3.48 and 3 at 3.50 Å)", "Ba2": "3 O at 2.55 Å and 3 Se at 3.53 Å [BaO₃Se₃ octahedron, angles 74 to 113°; 1 more Se at 3.96 Å]", "Hg": "1 O at 2.18 Å and 3 Se at 2.69 Å [HgOSe₃ tetrahedron, angles 105 to 114°]", "Zn": "1 O at 1.88 Å and 3 Se at 2.60 Å [ZnOSe₃ tetrahedron]", "O1": "1 Zn at 1.88 Å and 3 Ba at 2.57 Å", "O2": "1 Hg at 2.18 Å and 3 Ba at 2.55 Å", "Se1": "3 Zn at 2.60 Å and 4 Ba (1 at 3.48 and 3 at 3.53 Å)", "Se2": "3 Hg at 2.69 Å and 3 Ba at 3.50 Å"}, "shortest_distances_of_other_pairs_Å": {"Ba–Zn": 3.61, "Ba–Hg": 3.77}, "lowest_mixture_of_other_formulas": [{"formula": "BaSe", "space_group": "Fm-3m", "share_of_atoms": 0.417, "formation_energy_eV_per_atom": -2.389, "structure_is_from": "the Materials Project"}, {"formula": "ZnO", "space_group": "P6_3mc", "share_of_atoms": 0.25, "formation_energy_eV_per_atom": -1.636, "structure_is_from": "the Materials Project"}, {"formula": "BaSeO3", "space_group": "P2_1/m", "share_of_atoms": 0.208, "formation_energy_eV_per_atom": -2.066, "structure_is_from": "the Materials Project"}, {"formula": "Hg", "share_of_atoms": 0.125}], "energy_above_that_mixture_meV_per_atom": 64}, "notes_on_the_results": {"notes": ["Through its 3 O and 4 Se, Ba1 shares edges with 6 Ba, 3 Hg and 3 Zn, and corners with 3 Ba and 3 Hg. Through its 3 O and 3 Se, Ba2 shares edges with 6 Ba and 3 Zn, and corners with 3 Ba (Ba–Se–Ba 136°), 3 Hg and 3 Zn. Through its 1 O and 3 Se, Hg shares edges with 3 Ba, and corners with 6 Ba and 6 Hg (Hg–Se–Hg 105°). Through its 1 O and 3 Se, Zn shares edges with 6 Ba, and corners with 3 Ba and 6 Zn (Zn–Se–Zn 110°).", "The formation energy is relative to bcc Ba, solid Hg, hcp Zn, O₂ molecules and trigonal Se.", "No moments survive from a start with parallel spins.", "The band gap is direct, at Γ."]}, "run_times": {"relaxation_and_ground_state": ["The learned potential PET-MAD, first guess at the structure, which DFT may not use (8 atoms): 16 s on 4 vCPUs (AMD EPYC).", "r²SCAN single point, 3 runs (8 atoms): from 9 s (36 k-points) to 23 s (54 k-points, spin-polarised) on 4 vCPUs (Intel Xeon), summing to 50 s.", "r²SCAN relaxation (8 atoms, 54 k-points, 6 steps): 31 s on 4 vCPUs (Intel Xeon).", "r²SCAN single point with band energies, 2 runs (8 atoms, 54 k-points): 11 s (bands at 4 k-points) and 26 s (bands at 57 k-points) on 4 vCPUs (Intel Xeon).", "r²SCAN+SOC single point with band energies (8 atoms, 36 k-points, bands at 6 k-points): 21 s on 4 vCPUs (Intel Xeon).", "Together these used 10 vCPU-minutes."]}}